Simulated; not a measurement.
{"property": "how strain changes a hop's barrier", "host": "rutile GeO2", "formula": "GeO2", "defect": "Cl on a site of O paired with a vacancy of O", "symbol": "Cl_O–v_O", "method": "Plane-wave PAW DFT, in a supercell of 144 sites with one k-point away from Γ, Gaussian smearing of 0.01 eV and no symmetry, at 0 K and without vibrations, dispersion or spin–orbit coupling. The starts are the lowest form and the highest saddle of the lowest path for long-range travel that a search with elastic bands had found in r²SCAN, without strain and with an older build. That path keeps the vacancy within 4.3 Å of the guest. r²SCAN relaxed the atoms to 0.005 eV/Å without strain, and to 0.01 at each strain of the series. The saddle, to twice those forces, came from a minimum-mode search that tested its curvature and order once but not its ends, and was mostly followed by relaxations across that mode and our own Newton steps along it. HSE06 and PBEsol each moved the atoms again, without strain. Each method has its own lattice and elastic constants, and its cutoff's middle is 570 eV in r²SCAN, 510 eV in HSE06 and 510 eV in PBEsol. Each relaxed cell was searched for lower electronic states. A strained one starts from the unstrained structure and magnetic order, so another form may come lower under strain. Dipoles come from the stress less the perfect supercell's, averaged over the defect's own symmetry. Charged formation energies have Kumagai and Oba's correction, with r²SCAN's static permittivity and its slope in the strain. Their dipoles take the band edge's own slope, in place of the program's estimated offset. A barrier is a plain difference of energies.", "known_error": "This kind missed its check against measurements. The main methods missed five measured migration volumes, all small, by 93% of their mean size on average. Only one was in a host with a gap, germanium, where r²SCAN has the right sign but over twice the size. No saddle's anisotropy was checked. A migration volume can depend on the supercell's size, mostly in oxides and Ge. In r²SCAN a larger supercell changed 13 of 77 migration volumes by over 10% and 0.5 Å³, with a median of 19% among those. Ten of them were among the 32 in oxides, and two among the five in Ge.", "definitions": "Strain and stress are positive in tension. The conventional cell's a lies along x and its b in the plane of x and y, and tensors are listed as xx, yy, zz, yz, xz and xy. The elastic dipole is minus the formation energy's slope in the strain, with the atoms' chemical potentials fixed. The relaxation volume is that energy's slope in the pressure, where 1 Å³ is 6.24 meV/GPa. It's the crystal's change of volume at a fixed number of sites. An atom's listed neighbours are only its nearest, and may leave out bonds that are over about a tenth longer. So these volumes and the series leave out the new site that a vacancy's atom may take elsewhere, which its formation volume and enthalpy would include. A charged defect's values depend on where its electrons go, and have the Fermi level tied to the valence band's top unless they name the conduction band. Where a strain splits either edge, dipoles and slopes take its mean. The barrier is the saddle's energy over the lowest form's, which needn't lie beside it, and leaves out the defect's formation. The migration dipole is the saddle's less the mean over the lowest form's orientations, and a positive migration volume means that pressure raises the barrier. Under biaxial strain the crystal is a film on the named plane with a free face, and under uniaxial stress a bar along the named direction with free sides, both by linear elasticity. Slopes are for the printed orientation under each equivalent plane or direction. The series takes at each sign the one that lowers the energy most, as if the defect could turn, and does so for the form and the saddle separately, so it gives the easiest copy of this hop, which needn't be enough for long-range travel. The barrier's slopes hold only while a strain splits the lowest form's orientations by less than kT.", "notes": ["The guest and the vacancy have formal charges of one sign, so the pair may not stay together.", "Another form lay within 0.15 eV of the lowest, and could fall below it under strain.", "This charge needn't be the stable one at a given Fermi level."], "host_crystal": {"space_group": "P4_2/mnm", "a_b_c_Å": {"r²SCAN": [4.412, 4.412, 2.87], "HSE06": [4.408, 4.408, 2.861], "PBEsol": [4.428, 4.428, 2.884]}, "volume_per_atom_Å3": {"r²SCAN": 9.31, "HSE06": 9.27, "PBEsol": 9.42}, "bulk_modulus_GPa": {"r²SCAN": 241, "HSE06": 244, "PBEsol": 220}, "elastic_constants_in_r²SCAN_GPa": {"C11": 324, "C12": 181, "C13": 177, "C33": 581, "C44": 157, "C66": 259}, "band_gap_eV": {"r²SCAN": 2.5, "HSE06": 3.85, "PBEsol": 1.58}, "gap_under_pressure_meV_per_GPa": {"r²SCAN": 51.4, "HSE06": 52.8, "PBEsol": 51.4}}, "lowest_form": {"charge": 3, "net_spin_μB": 0, "structure_in_r²SCAN": {"point_group_within_0.1_Å": "1", "in_words": "One Cl has 3 Ge at 2.19 to 2.28 Å and 3 O at 2.50 to 2.57 Å, and lies 0.48 Å from a site of O, which in the perfect crystal has 3 neighbours at a mean 1.89 Å. A site of O, which in the perfect crystal has 3 neighbours at a mean 1.89 Å, is empty, with 3 Ge at 2.09 to 2.24 Å from its middle. The host's other largest moves are Ge by 0.43 Å and Ge by 0.31 Å.", "nearest_atoms_Å": ["Cl 0.09 -0.94 -0.65", "Ge -1.05 1.89 2.23", "Ge -1.05 1.93 -0.96", "Ge 1.66 -0.47 0.80", "Ge 1.40 -0.29 -2.35", "Ge -1.14 -2.85 -0.78", "O 2.13 0.48 -0.74", "O -1.90 -1.85 0.66", "O -0.05 1.04 -2.29"]}, "Bader_charges_and_volumes_in_r²SCAN": "Cl -0.54 e and 16.9 Å³; the perfect host's Ge +2.61 e and 5.9 Å³; the perfect host's O -1.31 e and 11.0 Å³", "elastic_dipole_eV": {"r²SCAN": [23.7, 24.3, 26.4, -2.0, 1.0, 3.3], "HSE06": [24.5, 24.9, 26.7, -2.0, 0.9, 2.8], "PBEsol": [21.6, 22.4, 24.4, -1.9, 0.8, 2.6]}, "relaxation_volume_Å3": {"r²SCAN": 16.2, "HSE06": 16.4, "PBEsol": 16.2}, "relaxation_volume_with_the_Fermi_level_at_the_conduction_band_Å3": {"r²SCAN": 40.9, "HSE06": 41.8, "PBEsol": 41.0}}, "saddle": {"charge": 3, "net_spin_μB": 0, "structure_in_r²SCAN": {"point_group_within_0.1_Å": "1", "in_words": "One Cl has 3 Ge at 2.18 to 2.24 Å and 3 O at 2.50 to 2.58 Å, and lies 0.37 Å from a site of O, which in the perfect crystal has 3 neighbours at a mean 1.89 Å. One O lies between the sites, with 1 Ge at 1.74 Å. A site of O, which in the perfect crystal has 3 neighbours at a mean 1.89 Å, is empty, with 2 Ge at 2.00 to 2.03 Å and 1 Ge at 2.19 Å from its middle. A site of O, which in the perfect crystal has 3 neighbours at a mean 1.89 Å, is empty, with 3 Ge at 1.93 to 2.07 Å from its middle. The host's other largest moves are Ge by 0.36 Å and Ge by 0.34 Å.", "nearest_atoms_Å": ["Cl 0.96 -1.27 -1.49", "O -0.27 0.35 0.33", "Ge -0.08 1.74 1.36", "Ge -2.22 -0.63 -0.26", "Ge -0.26 1.66 -1.61", "Ge -2.39 -0.74 2.87", "Ge 2.42 -0.71 0.02", "Ge 2.23 -0.50 -3.13", "Ge -0.29 -3.12 -1.59", "O 2.95 0.25 -1.51", "O -1.04 -2.11 -0.16", "O 0.78 0.79 -3.03"]}, "Bader_charges_and_volumes_in_r²SCAN": "Cl -0.53 e and 15.8 Å³; O -1.23 e and 12.8 Å³", "elastic_dipole_eV": {"r²SCAN": [23.9, 28.7, 31.0, -1.7, 2.9, 8.4], "HSE06": [24.9, 29.8, 31.4, -1.8, 2.9, 8.7], "PBEsol": [21.6, 26.2, 28.4, -1.6, 2.4, 7.3]}, "relaxation_volume_Å3": {"r²SCAN": 18.0, "HSE06": 18.3, "PBEsol": 17.9}, "relaxation_volume_with_the_Fermi_level_at_the_conduction_band_Å3": {"r²SCAN": 42.7, "HSE06": 43.7, "PBEsol": 42.6}}, "hop": {"largest_moves_between_its_ends": "O by (2.1, 0.5, -1.3) Å", "barrier_eV": {"r²SCAN": 1.84, "HSE06": 1.86, "PBEsol": 1.67}, "migration_dipole_eV": {"r²SCAN": [0.0, 4.8, 4.7, -1.7, 2.9, 8.4], "HSE06": [0.3, 5.2, 4.8, -1.8, 2.9, 8.7], "PBEsol": [-0.2, 4.4, 4.1, -1.6, 2.4, 7.3]}, "migration_volume_Å3": {"r²SCAN": 1.9, "HSE06": 2.0, "PBEsol": 1.7}, "slopes_of_the_barrier": {"meV_per_%_of_biaxial_strain": {"(0 0 1)": {"r²SCAN": -20, "HSE06": -27, "PBEsol": -16}}, "meV_per_%_of_strain_under_uniaxial_stress": {"[1 0 0]": {"r²SCAN": 30, "HSE06": 28, "PBEsol": 30}, "[0 1 0]": {"r²SCAN": -40, "HSE06": -43, "PBEsol": -38}}}, "classical_rates_with_an_assumed_prefactor_of_1e13_per_s": {"at_400_°C": {"log10_of_hops_per_s": {"r²SCAN": -0.8, "HSE06": -1.0, "PBEsol": 0.5}, "factor_at_1_GPa_of_pressure": {"r²SCAN": 0.82, "HSE06": 0.8, "PBEsol": 0.83}, "range_of_the_methods_in_decades": 1.4}}}, "agreement_of_the_methods": "Each of the defect's volumes and slopes has 3 methods. Of the 8 that aren't close to zero, they agree on every sign, and their range is a median 5% of the largest size.", "series_in_r²SCAN": {"hydrostatic_pressure": {"volume_change_%": [-1.5, 0.0, 1.5], "pressure_GPa": [3.79, 0.0, -3.44], "lowest_form": {"mean_distance_from_Cl_to_its_3_nearest_Ge_Å": [2.225, 2.236, 2.248], "mean_distance_from_an_empty_site_of_O_to_its_neighbours_Å": [2.138, 2.151, 2.163]}, "saddle": {"mean_distance_from_Cl_to_its_3_nearest_Ge_Å": [2.197, 2.209, 2.221], "mean_distance_from_an_empty_site_of_O_to_its_neighbours_less_any_that_has_left_its_site_Å": [2.032, 2.045, 2.056]}, "barrier_eV": [1.879, 1.841, 1.795]}, "biaxial_strain_on_(0 0 1)": {"strain_%": [-2.0, -1.0, 0.0, 1.0, 2.0], "stress_GPa": [-8.91, -4.21, 0.0, 3.72, 6.98], "volume_change_per_unit_strain": 1.39, "lowest_form": {"mean_distance_from_Cl_to_its_3_nearest_Ge_Å": [2.215, 2.225, 2.236, 2.248, 2.261], "mean_distance_from_an_empty_site_of_O_to_its_neighbours_Å": [2.132, 2.142, 2.151, 2.158, 2.165]}, "saddle": {"mean_distance_from_Cl_to_its_3_nearest_Ge_Å": [2.184, 2.197, 2.209, 2.221, 2.235], "mean_distance_from_an_empty_site_of_O_to_its_neighbours_less_any_that_has_left_its_site_Å": [2.022, 2.035, 2.045, 2.053, 2.064]}, "barrier_eV": [1.85, 1.853, 1.841, 1.816, 1.786]}, "uniaxial_stress_along_[1 0 0]_unless_another_is_named": {"strain_%": [-1.0, 0.0, 1.0], "stress_GPa": [-2.09, 0.0, 2.06], "volume_change_per_unit_strain": 0.37, "lowest_form": {"direction": ["[1 0 0]", null, "[0 1 0]"], "mean_distance_from_Cl_to_its_3_nearest_Ge_Å": [2.233, 2.236, 2.239], "mean_distance_from_an_empty_site_of_O_to_its_neighbours_Å": [2.149, 2.151, 2.153]}, "saddle": {"direction": ["[1 0 0]", null, "[0 1 0]"], "mean_distance_from_Cl_to_its_3_nearest_Ge_Å": [2.206, 2.209, 2.212], "mean_distance_from_an_empty_site_of_O_to_its_neighbours_less_any_that_has_left_its_site_Å": [2.042, 2.045, 2.046]}, "barrier_eV": [1.814, 1.841, 1.805]}}, "run_times": ["r²SCAN relaxation and search for lower states of the perfect supercell, in the DFT code (144 atoms): 155 s on 8 vCPUs (Intel Xeon).", "r²SCAN relaxation and search for lower states, in the DFT code (143 atoms): 138 s on 8 vCPUs (AMD EPYC).", "r²SCAN relaxations and searches for lower states under strain of the perfect supercell, in the DFT code, 4 runs (144 atoms): 183 to 333 s each on 8 vCPUs (AMD EPYC).", "r²SCAN relaxations and searches for lower states under strain, in the DFT code (143 atoms): 1,089 s on 8 vCPUs (AMD EPYC 9755).", "r²SCAN saddle search and search for lower states, in the DFT code (143 atoms): 695 s on 8 vCPUs (AMD EPYC 9755).", "r²SCAN saddle searches and searches for lower states under strain, in the DFT code (143 atoms): 3,311 s on 8 vCPUs (AMD EPYC 9755).", "HSE06 relaxation and search for lower states of the perfect supercell, in the DFT code (144 atoms): 21 s on one H200.", "HSE06 relaxation and search for lower states, in the DFT code (143 atoms): 26 s on one H100.", "HSE06 saddle search and search for lower states, in the DFT code (143 atoms): 25 s on one H100.", "PBEsol relaxation and search for lower states of the perfect supercell, in the DFT code (144 atoms): 51 s on 8 vCPUs (AMD EPYC).", "PBEsol relaxation and search for lower states, in the DFT code (143 atoms): 202 s on 8 vCPUs (AMD EPYC 9755).", "PBEsol saddle search and search for lower states, in the DFT code (143 atoms): 298 s on 8 vCPUs (Intel Xeon)."]}